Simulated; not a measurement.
{"material": "amorphous SiO₂/largely crystalline HfO₂ with an oxide layer of 75% Al and 25% Ce", "family": "dipole layers between amorphous silica and largely crystalline hafnia", "design": {"dopant": "Al", "codopant": "Ce", "share": 25}, "added_cations_1e14_per_cm2": {"Al": 5.44, "Ce": 1.81}, "method": "Learned potentials made this structure. NEP89 quenched the two films, and PET-MAD relaxed them, and then, with every mass set to 25 u, melted the middle of the stack at 5000 K, held it at 3200 K for 4.5 ps, cooled it to 1400 K in 9 ps and then to 100 K, and relaxed it. r²SCAN at 500 eV (PAW, Γ point, dipole correction) then relaxed it for up to 12 steps, towards 0.12 eV/Å. Atoms tagged 0 stayed where the potentials put them, and those tagged 2 moved as one body. The undoped stacks' and crystalline oxides' values were calculated beforehand in the DFT code, with the same PAW files. A threshold shift is the vacuum step of a blank, which is the same stack with a layer of HfO₂, less this stack's.", "check_against_measurements": "This method missed its check: for six elements, differences between mean shifts were 0.32 V off, where 0.25 was allowed and predicting no change gives 0.44. That supports a large change's direction, and not its size. The other quantities are unchecked. Measured with Al alone, in other stacks: +40 mV for each 10¹⁴/cm² (Suarez-Segovia et al., IEEE Electron Device Letters), and +0.12 V for 0.56 nm of its oxide (Zheng et al., IEEE Transactions on Electron Devices, 2022). No measured shift was compared for Ce.", "limits": "There is no silicon channel, gate metal or fixed charge, and the layer was put at the interface by hand. The potentials have no explicit long-range electrostatics. PET-MAD's energies favour large dipoles more than r²SCAN's do, so it probably exaggerates differences between layers. The slab's free faces can set its gap. The melt's height is fixed by an assumed volume for each oxide, which the added thickness mostly repeats.", "note": "This is one small glass. Its step scatters from glass to glass by 0.6 to 1.2 V, depending on the layer, so only the mean of many is a prediction. A state's shares are as the DFT code divides it among the atoms, and another division would give other shares.", "zero_of_the_shifts": "The blank only adds HfO₂ to HfO₂, which should shift nothing, yet its vacuum step lies 0.26 ± 0.05 V from that of the stack with no layer, for an unknown cause. So the zero of these shifts is unsure by about that much, and those from the blank were mostly more negative than the measured ones. This layer's mean shift is negative from the blank and positive from the stack with no layer, so the calculation doesn't show which way it moves a threshold.", "threshold_shift_of_all_cells_V": {"mean": -0.021, "standard_error": 0.073, "cells": 122, "mean_from_the_stack_with_no_layer": 0.248}, "r2SCAN": {"vacuum_step_hafnia_less_silica_eV": -1.04, "slab_gap_eV": 1.444, "highest_filled_state_shares": {"O": 0.96, "Si": 0.0, "Hf": 0.04, "Al": 0.0, "Ce": 0.0}, "lowest_empty_state_shares": {"O": 0.04, "Si": 0.0, "Hf": 0.0, "Al": 0.0, "Ce": 0.95}, "threshold_shift_V": -0.226, "largest_force_left_eV_per_angstrom": 0.081, "dopants": {"Al": {"effective_coordination_number": 4.35, "oxygen_bond_angstrom": 1.798, "share_of_its_oxygens_on_Si": 0.45, "share_of_its_oxygens_on_Hf": 0.5}, "Ce": {"effective_coordination_number": 5.32, "oxygen_bond_angstrom": 2.257, "share_of_its_oxygens_on_Si": 0.5, "share_of_its_oxygens_on_Hf": 0.42}}, "Si_O_Si_bridges": 41, "oxygens_on_one_Si": 15, "O_O_bonds": 0}, "structure_from_the_learned_potentials": {"cell_angstrom": [10.5, 10.5, 29.0], "elements": "O O Si O O O O O O Si Si O Si Si Si O O O Si O O O Si O O O Si Si O O Si O O O Si O Si O O Si O O O O O Si O Si O Si Si O O Si Si Si O O O O O Si O O O O Si Si O O O O Hf O O Hf Hf O O Hf O O O Hf O O O O O O O O O Hf O O O Hf Hf O O Hf O Hf O O Hf O Hf O Hf O O O Hf O Hf Hf O O O O O Hf Hf O Hf Hf Hf Hf O O O O O O Hf O O O O Hf O O Al O Al Al Ce O Al O O O O O Al O Al O O O O Ce O", "tags": "011110111000001011111011111000010110111000100010011000110110111011010101211221211111222112112222112221111222212121111222221121121111112211222222111111111111111111111", "positions_angstrom": [[4.499, 5.243, 8.196], [1.882, 2.445, 9.825], [5.222, 3.523, 11.468], [10.2, 1.704, 12.283], [10.11, 6.746, 12.979], [5.368, 9.921, 8.026], [4.774, 6.594, 13.7], [10.077, 0.226, 9.882], [8.147, 6.654, 11.179], [0.792, 3.009, 8.847], [7.914, 2.068, 6.573], [8.447, 5.785, 8.706], [2.76, 0.124, 5.832], [0.438, 2.083, 6.062], [7.865, 6.979, 9.647], [2.792, 8.955, 5.419], [9.24, 7.862, 16.165], [8.679, 8.392, 9.395], [8.557, 6.417, 12.705], [6.234, 6.966, 9.413], [0.67, 8.393, 10.642], [0.823, 3.657, 5.678], [3.75, 9.789, 11.38], [6.126, 1.05, 10.011], [5.201, 10.313, 11.897], [8.146, 1.154, 11.286], [2.71, 2.061, 11.126], [3.788, 9.513, 8.22], [1.086, 4.467, 8.128], [6.609, 2.054, 5.568], [2.963, 7.455, 6.25], [4.071, 6.295, 10.87], [4.731, 3.863, 5.942], [5.882, 4.51, 10.359], [5.12, 5.786, 9.663], [4.02, 1.155, 5.414], [0.83, 2.484, 13.355], [6.999, 5.836, 18.299], [3.149, 8.605, 12.3], [8.201, 5.135, 7.249], [9.337, 1.757, 5.819], [6.716, 5.608, 6.68], [9.23, 9.339, 11.881], [8.079, 3.522, 7.277], [2.84, 0.066, 7.451], [6.01, 0.874, 8.442], [0.636, 3.984, 13.949], [5.057, 2.26, 6.1], [9.622, 5.495, 6.479], [9.584, 1.565, 10.651], [6.431, 0.933, 11.665], [3.342, 8.028, 7.727], [1.396, 0.926, 5.372], [5.08, 5.308, 6.667], [1.603, 5.19, 14.457], [5.981, 6.938, 17.749], [7.493, 1.018, 7.763], [2.659, 0.51, 11.532], [0.87, 1.474, 14.553], [1.676, 6.366, 6.266], [2.102, 2.791, 12.418], [3.874, 5.933, 12.478], [9.908, 2.884, 9.783], [4.261, 6.503, 5.869], [3.65, 9.441, 9.816], [5.589, 6.546, 16.192], [0.707, 5.04, 6.616], [9.781, 9.159, 10.358], [0.707, 1.94, 7.644], [4.124, 2.64, 10.706], [5.08, 1.998, 7.713], [6.143, 2.455, 12.22], [9.082, 4.695, 22.089], [5.372, 9.686, 19.948], [7.593, 0.371, 18.11], [3.831, 2.109, 23.194], [7.331, 2.11, 23.196], [7.343, 9.575, 15.698], [5.58, 6.058, 23.569], [0.34, 7.682, 19.611], [2.101, 9.761, 20.006], [0.621, 5.609, 18.441], [3.864, 3.785, 17.836], [6.773, 5.407, 14.645], [0.327, 8.832, 21.813], [9.084, 3.253, 23.618], [3.83, 8.831, 21.81], [5.407, 4.12, 20.052], [9.65, 9.9, 14.241], [3.835, 6.11, 21.611], [1.92, 1.981, 19.18], [7.916, 4.979, 13.092], [7.325, 8.83, 21.811], [9.075, 9.944, 22.096], [7.329, 6.111, 21.611], [9.076, 0.81, 23.569], [1.049, 8.542, 17.906], [0.341, 3.528, 19.237], [5.578, 9.948, 22.099], [7.335, 3.581, 21.803], [2.08, 3.251, 23.612], [8.651, 9.079, 17.736], [7.086, 3.05, 17.909], [5.362, 2.836, 16.833], [7.979, 1.875, 15.47], [0.331, 6.112, 21.609], [5.583, 4.698, 22.088], [5.58, 0.813, 23.575], [0.328, 7.354, 23.199], [9.219, 7.192, 18.556], [3.829, 7.356, 23.199], [2.999, 4.98, 15.297], [9.075, 8.499, 23.623], [4.65, 6.886, 18.68], [9.716, 5.945, 16.861], [1.552, 9.088, 14.971], [7.24, 4.315, 19.418], [0.329, 2.108, 23.193], [2.079, 6.056, 23.565], [3.833, 3.58, 21.801], [2.079, 0.809, 23.566], [0.327, 0.861, 21.61], [4.454, 4.415, 12.575], [8.772, 1.946, 17.245], [7.326, 7.355, 23.2], [9.933, 1.737, 19.01], [3.694, 2.79, 19.707], [2.079, 9.943, 22.094], [5.653, 10.349, 18.019], [3.726, 8.538, 19.625], [9.149, 4.387, 20.016], [4.883, 1.592, 18.625], [2.295, 7.096, 19.719], [2.225, 4.319, 19.945], [3.837, 0.861, 21.612], [2.079, 8.498, 23.622], [0.857, 0.262, 18.653], [3.044, 7.357, 16.382], [7.326, 0.861, 21.613], [0.331, 3.581, 21.799], [5.576, 8.502, 23.628], [2.083, 4.695, 22.088], [9.079, 6.058, 23.567], [5.582, 3.255, 23.614], [2.341, 8.985, 16.662], [8.163, 5.25, 15.924], [6.871, 0.612, 15.022], [4.028, 6.463, 15.292], [1.057, 8.328, 12.808], [9.855, 0.145, 16.888], [0.552, 0.016, 15.455], [2.29, 6.022, 13.083], [5.67, 3.9, 15.254], [0.686, 5.995, 15.519], [9.908, 3.699, 17.388], [7.719, 7.371, 13.791], [8.472, 8.614, 14.794], [6.664, 8.394, 17.904], [8.905, 0.273, 12.856], [3.849, 9.353, 17.773], [9.746, 9.502, 19.518], [7.159, 0.394, 13.257], [5.447, 0.962, 16.091], [2.716, 5.734, 18.006], [1.807, 0.234, 16.855]]}, "structure_after_r2SCAN": {"cell_angstrom": [10.5, 10.5, 29.0], "elements": "O O Si O O O O O O Si Si O Si Si Si O O O Si O O O Si O O O Si Si O O Si O O O Si O Si O O Si O O O O O Si O Si O Si Si O O Si Si Si O O O O O Si O O O O Si Si O O O O Hf O O Hf Hf O O Hf O O O Hf O O O O O O O O O Hf O O O Hf Hf O O Hf O Hf O O Hf O Hf O Hf O O O Hf O Hf Hf O O O O O Hf Hf O Hf Hf Hf Hf O O O O O O Hf O O O O Hf O O Al O Al Al Ce O Al O O O O O Al O Al O O O O Ce O", "tags": "011110111000001011111011111000010110111000100010011000110110111011010101211221211111222112112222112221111222212121111222221121121111112211222222111111111111111111111", "positions_angstrom": [[4.499, 5.243, 8.196], [1.846, 2.445, 9.86], [5.211, 3.496, 11.428], [10.217, 1.699, 12.211], [10.115, 6.715, 12.894], [5.368, 9.921, 8.026], [4.754, 6.595, 13.598], [10.062, 0.256, 9.787], [8.146, 6.722, 11.124], [0.792, 3.009, 8.847], [7.914, 2.068, 6.573], [8.447, 5.785, 8.706], [2.76, 0.124, 5.832], [0.438, 2.083, 6.062], [7.857, 7.009, 9.593], [2.792, 8.955, 5.419], [9.206, 7.841, 16.052], [8.649, 8.428, 9.314], [8.56, 6.398, 12.623], [6.228, 6.966, 9.379], [0.666, 8.394, 10.504], [0.823, 3.657, 5.678], [3.72, 9.785, 11.375], [6.12, 1.016, 10.006], [5.14, 10.352, 11.905], [8.149, 1.175, 11.236], [2.699, 2.026, 11.133], [3.788, 9.513, 8.22], [1.086, 4.467, 8.128], [6.609, 2.054, 5.568], [2.963, 7.455, 6.25], [4.057, 6.284, 10.805], [4.731, 3.863, 5.942], [5.878, 4.485, 10.322], [5.13, 5.776, 9.637], [4.02, 1.155, 5.414], [0.807, 2.484, 13.309], [6.987, 5.791, 18.172], [3.136, 8.565, 12.254], [8.201, 5.135, 7.249], [9.337, 1.757, 5.819], [6.716, 5.608, 6.68], [9.291, 9.365, 11.789], [8.079, 3.522, 7.277], [2.84, 0.066, 7.451], [6.01, 0.874, 8.442], [0.591, 3.995, 13.859], [5.057, 2.26, 6.1], [9.622, 5.495, 6.479], [9.572, 1.581, 10.586], [6.418, 0.921, 11.648], [3.342, 8.028, 7.727], [1.396, 0.926, 5.372], [5.08, 5.308, 6.667], [1.58, 5.191, 14.355], [5.973, 6.897, 17.628], [7.493, 1.018, 7.763], [2.589, 0.47, 11.52], [0.801, 1.48, 14.511], [1.676, 6.366, 6.266], [2.138, 2.754, 12.445], [3.849, 5.92, 12.399], [9.885, 2.912, 9.739], [4.261, 6.503, 5.869], [3.644, 9.454, 9.81], [5.582, 6.505, 16.076], [0.707, 5.04, 6.616], [9.785, 9.182, 10.246], [0.707, 1.94, 7.644], [4.118, 2.577, 10.692], [5.08, 1.998, 7.713], [6.145, 2.45, 12.196], [9.058, 4.664, 21.914], [5.358, 9.653, 19.78], [7.562, 0.351, 17.96], [3.806, 2.077, 23.02], [7.306, 2.078, 23.022], [7.288, 9.54, 15.586], [5.556, 6.026, 23.395], [0.323, 7.67, 19.493], [2.065, 9.707, 19.842], [0.601, 5.575, 18.302], [3.812, 3.762, 17.686], [6.767, 5.369, 14.526], [0.302, 8.801, 21.638], [9.059, 3.222, 23.444], [3.806, 8.8, 21.635], [5.381, 4.078, 19.876], [9.623, 9.875, 14.156], [3.81, 6.078, 21.436], [1.892, 1.948, 19.053], [7.917, 4.954, 12.967], [7.301, 8.799, 21.637], [9.051, 9.913, 21.921], [7.304, 6.08, 21.436], [9.052, 0.778, 23.394], [1.004, 8.504, 17.763], [0.312, 3.504, 19.092], [5.554, 9.916, 21.924], [7.311, 3.55, 21.628], [2.055, 3.219, 23.438], [8.626, 9.052, 17.628], [7.046, 3.022, 17.718], [5.294, 2.803, 16.68], [8.013, 1.811, 15.292], [0.307, 6.08, 21.435], [5.559, 4.666, 21.913], [5.555, 0.781, 23.401], [0.303, 7.323, 23.024], [9.195, 7.171, 18.451], [3.805, 7.324, 23.024], [2.98, 4.957, 15.187], [9.05, 8.468, 23.449], [4.63, 6.849, 18.541], [9.694, 5.935, 16.748], [1.525, 9.079, 14.845], [7.217, 4.246, 19.257], [0.305, 2.077, 23.018], [2.054, 6.024, 23.391], [3.809, 3.548, 21.626], [2.055, 0.778, 23.391], [0.302, 0.829, 21.435], [4.43, 4.405, 12.51], [8.742, 1.927, 17.09], [7.301, 7.324, 23.025], [9.895, 1.725, 18.858], [3.671, 2.755, 19.556], [2.054, 9.911, 21.919], [5.632, 10.32, 17.853], [3.715, 8.512, 19.471], [9.122, 4.36, 19.85], [4.855, 1.56, 18.467], [2.276, 7.067, 19.56], [2.208, 4.302, 19.774], [3.812, 0.829, 21.437], [2.054, 8.467, 23.447], [0.818, 0.247, 18.527], [3.026, 7.337, 16.244], [7.302, 0.83, 21.438], [0.307, 3.549, 21.624], [5.552, 8.471, 23.453], [2.058, 4.663, 21.913], [9.055, 6.026, 23.393], [5.557, 3.224, 23.439], [2.307, 8.953, 16.533], [8.157, 5.218, 15.794], [6.853, 0.579, 14.906], [4.025, 6.432, 15.186], [1.02, 8.335, 12.69], [9.831, 0.11, 16.777], [0.517, -0.01, 15.36], [2.263, 6.001, 12.986], [5.654, 3.878, 15.126], [0.679, 5.998, 15.421], [9.892, 3.676, 17.24], [7.715, 7.345, 13.701], [8.434, 8.601, 14.696], [6.647, 8.351, 17.783], [8.916, 0.279, 12.778], [3.825, 9.322, 17.623], [9.72, 9.493, 19.399], [7.158, 0.328, 13.152], [5.425, 0.944, 15.933], [2.691, 5.705, 17.872], [1.781, 0.205, 16.738]]}, "run_times": ["melt and quench of 2 cells with the learned potential PET-MAD, 64 runs (165 atoms): 2,062 to 5,563 s each on 4 vCPUs (AMD EPYC, Intel Xeon).", "r²SCAN relaxation, 128 runs (165 atoms): 349 to 7,947 s each on 16 vCPUs (AMD EPYC, Intel Xeon).", "HSE06 single point, 4 runs (165 atoms): 695 to 924 s each on 16 vCPUs (AMD EPYC)."]}